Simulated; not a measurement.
{"formula": "B6P", "space_group": "R-3m", "property": "point defect", "of": {"defect": "Ge on P's site"}, "method": {"name": "r²SCAN supercell at one k-point, searched from several starting structures in PBEsol, corrected for its size, and set against HSE06's band edges", "program": "VASP 6.6.1, with our DFT code for the band edges and the permittivity, and pydefect 0.10.1 for the correction", "known_error": "Twenty-four acceptors' levels were 0.26 eV from measured ones on average, and mostly too deep; formation energies were 0.5 eV off for Schottky and Frenkel pairs, nearly all in halides, and a like calculation of neutral oxygen vacancies was 0.8 eV off."}, "notes": ["Charges from +1 to −1 were calculated, in a supercell of 112 atoms whose images lie 10.5 Å apart. There, at one mean-value k-point, away from Γ, VASP relaxed eight defect structures with PBEsol, and then, with r²SCAN, the best at each charge that the defect held. A relaxation stops, often at its first step in the second functional, once it is predicted to gain under 4 meV more in the first or 8 meV in the second, and that gain is counted. One that runs out of steps may have up to 50 meV left. The size correction (after Kumagai and Oba) uses a static permittivity of 7.5 to 7.7 by axis.", "The remaining notes are on the crystal's structure and ground state.", "The gap in r²SCAN is typically 20 to 30% too narrow, by our tests."], "caution": "Some of these results are doubtful; see the notes after them.", "values": {"host_band_gap_eV": 3.22, "stable_charges": [0, -1], "transition_levels": [{"charges": "0/-1", "above_valence_band_eV": 0.87, "below_conduction_band_eV": 2.34}], "formation_energy_with_fermi_level_at_valence_band_top_eV": {"+1": 1.61, "0": 0.99, "-1": 1.86}, "formation_energy_with_fermi_level_in_mid_gap_eV": 0.25, "growth_for_these_energies": {"favours_the_defect": "most", "chemical_potentials_from_elements_at_0_K_eV": {"Ge": -0.06, "P": -2.28}, "in_equilibrium_with": ["elemental B", "solid GeB₃ (structure by analogy)"]}, "unpaired_electrons": {"0": 1, "-1": 0}, "capture_of_a_carrier": {"charge_before": 0, "captures": "electron", "zero_phonon_line_eV": 2.34, "relaxation_energy_eV": 0.21, "mean_phonon_energy_meV": 91, "huang_rhys_factor": 2.3, "classical_barrier_to_nonradiative_capture_eV": 5.47, "emission_peak_if_radiative_eV": 2.13, "emission_width_at_300_K_eV": 0.33}}, "structure": {"cell": {"a": 5.98, "c": 11.829}, "sites": [["B", "18h", 0.1046, 0.8954, 0.3826], ["B", "18h", 0.1555, 0.8445, 0.5284], ["P", "6c", 0, 0, 0.0949]], "relaxed_in": "r²SCAN", "starting_structure": "a calculated one from the Materials Project"}, "ground_state": {"method": "r²SCAN", "program": "our DFT code", "energy_above_hull_meV_per_atom": 0, "magnetic_order": "none"}, "notes_on_the_results": {"notes": ["Aligned by the mean electrostatic potential, HSE06's valence-band top lies 0.36 eV below r²SCAN's, and its conduction-band bottom 0.17 eV above r²SCAN's, whose gap is 2.68 eV with the supercell's settings. Unless it is said below, a deep level stays put while those edges move, so its depth changes by that edge's shift.", "At a charge of −1, it has 3 B at 1.96 Å and 1 P at 2.31 Å, where P had 3 B at 1.91 Å and 1 P at 2.24 Å. At a charge of 0, with one unpaired electron and 53% of the atoms' spin on one Ge and two B, it has 3 B at 1.95 to 2.03 Å and 1 P at 2.29 Å, where P had 3 B at 1.91 Å and 1 P at 2.24 Å.", "At a charge of 0 the defect can capture an electron from the conduction-band bottom, which frees 2.34 eV. The atoms then move, by 0.8 amu^½ Å in mass-weighted distance, and give 0.21 eV to phonons, so the emission peaks at 2.13 eV. By the forces that set off that motion, the phonons' mean energy is 91 meV, and so the Huang–Rhys factor is 2.3. That makes the band 0.32 eV wide at half its height in the cold, and 0.33 eV at 300 K. The two states' parabolas cross 5.5 eV up, which is the classical barrier to capture without light. Any error in HSE06's gap passes into these energies. Stiff modes rule the phonons' mean energy, so the Huang–Rhys factor is a lower bound. In our tests in GaN, this method's emission peaks were 0.15 to 0.9 eV too low.", "With the Fermi level less than 1.35 eV below the conduction-band bottom its energy is below zero, so it would form until it had pushed the Fermi level back.", "At a charge of +1, where it isn't stable, the last carriers may be the band's own, which only so small a cell holds near the defect. Only the nearest neighbours are listed, so longer bonds may be left out. HSE06 often makes so wide a gap too narrow, by a few tenths of an eV or, in the widest, by over 2 eV, so levels may lie further from one edge or both than is given, and one just inside the true gap may be missed. The edges' error also passes into the formation energies of charged states, and of those with a shallow or localised carrier."]}, "run_times": {"this_property": ["Our DFT code, r²SCAN single point (14 atoms, 80 k-points): 5 s on 4 vCPUs (Intel Xeon 6975P-C).", "Our DFT code, HSE06 single point with band energies (14 atoms, 80 k-points, bands at 4 k-points): 27 s on 16 vCPUs (AMD EPYC).", "Our DFT code, r²SCAN single point with band energies (14 atoms, 175 k-points, bands at 4 k-points): 13 s on 4 vCPUs (AMD EPYC 7571).", "Our DFT code, r²SCAN DFPT Γ-point phonons, permittivity and Born charges with their ground state (14 atoms, 5×5×5 k-mesh, further k-points of its own for the field's response): 17 s on 16 vCPUs (AMD EPYC).", "pydefect, finite-size charge corrections, 10 runs: 2 to 3 s each on 4 vCPUs (AMD EPYC), summing to 24 s.", "Its runs, timed or not, include those on the perfect crystal, and any on an element, but not those behind its hull of competing phases."]}}